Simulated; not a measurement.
{"formula": "Li2IrGa", "space_group": "F-43m", "property": "plasma frequency and Fermi velocity", "method": {"name": "r²SCAN", "program": "The DFT code and BoltzTraP2 26.3.1", "known_error": "In our tests on 28 metals, its plasma frequencies missed the measured ones by 13% in the median and were mostly too high, most of all in the magnets Fe and FeSn, at 1.7 and 2.6 times the measured."}, "notes": ["BoltzTraP2 interpolated the bands from 145 irreducible k-points. The sums over the Fermi surface are at 300 K, without spin–orbit coupling. The plasma frequency is Drude's, unscreened. All electrons are taken to have one mean free path λ, which isn't calculated. Correlations that make electrons heavier are left out."], "values": {"plasma_frequency_eV": 6.74, "rms_fermi_velocity_1e5_m_per_s": 9.23, "resistivity_times_mean_free_path_1e-16_ohm_m2": 10.1}, "structure": {"cell": {"a": 5.939}, "sites": [["Li", "4a", 0, 0, 0], ["Li", "4c", 0.25, 0.25, 0.25], ["Ir", "4b", 0.5, 0.5, 0.5], ["Ga", "4d", 0.75, 0.75, 0.75]], "relaxed_in": "r²SCAN", "starting_structure": "a calculated one from the Materials Project"}, "ground_state": {"method": "r²SCAN", "program": "dft", "energy_above_hull_meV_per_atom": 0, "magnetic_order": "none"}, "notes_on_the_results": {"notes": ["On their own k-mesh, these sums have 0.27 states per eV and atom at the Fermi level."]}, "run_times": {"this_property": ["r²SCAN single point with band energies, 3 runs (4 atoms, 1,024 k-points): from 6 s (bands at 56 k-points) to 13 s (bands at 320 k-points) on 4 vCPUs (AMD EPYC), summing to 29 s.", "BoltzTraP2, band interpolation and Boltzmann transport, 2 runs (4 atoms, 3 bands): 7 s (56 irreducible k-points) and 8 s (145 irreducible k-points) on 4 vCPUs (Intel Xeon).", "Together these used 2.9 vCPU-minutes."]}}